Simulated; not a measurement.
{"formula": "C10H6Br2Cl4CuN2", "space_group": "C2/c", "property": "orbital make-up of the electronic states", "method": {"name": "r²SCAN+rVV10, with Löwdin's projections of the states", "program": "our DFT code", "known_error": "In our tests on 61 crystals, our DFT code and VASP agreed within 0.05 eV on a centre and 1 point on a share nine times in ten, but another choice of orbitals often changes a share by 10 to 60% of itself, and typically moves a centre by 0.1 eV, or by 0.3 for an early metal's d and 0.7 for a metal's p."}, "notes": ["Our DFT code projects the states on free atoms' orbitals, made orthogonal by Löwdin's method, and our own script averages over energy, so counts and shares are approximate.", "A shell's centre is the mean energy of the middle 80% of its filled states, over all its element's atoms, and its marks are the means around their 10% and 90% points. Its count includes its share of the bonds, so a formally empty shell has one too.", "Energies are from the valence-band top, and states are counted down to −12 eV. A shell may have gaps between its marks, so its centre is a mean and needn't be a level. Weight in a distant band can pull a mark far out, and the centre too.", "The shares of the highest filled and the lowest empty state are means over any states that are degenerate with them. Those within 0.3 eV can differ, since a flatter band nearby can outweigh that state.", "The rest of the states lies in shells that aren't named, such as most elements' outer s, or in no orbital, as between the atoms. Most metals' empty p shells aren't projected on, so their neighbours' counts and shares take in part of that weight.", "These states are calculated without spin–orbit coupling, which would split Br 4p.", "The remaining notes are on the crystal's structure and ground state.", "r²SCAN binds monovalent Cu in halides too weakly against divalent Cu and the metal, by 0.3 to 0.5 eV for each Cu atom in our tests against measurement. So it makes the real CuCl, CuBr and CuI unstable, and halides with less Cu too stable.", "Without a U, the gap in r²SCAN+rVV10 of a compound with moments on an open d shell can be several times too narrow.", "r²SCAN+rVV10 can choose the wrong magnetic order, or give one to a crystal that really has none."], "caution": "Some of these results are doubtful; see the notes after them.", "values": {"filled_shells": {"Cu 3d": {"electrons_per_atom": 9.3, "centre_eV": -2.1, "lower_mark_eV": -3.8, "upper_mark_eV": -0.5}, "C 2p": {"electrons_per_atom": 2.7, "centre_eV": -5.4, "lower_mark_eV": -10.1, "upper_mark_eV": -1.4}, "N 2p": {"electrons_per_atom": 3.5, "centre_eV": -5.3, "lower_mark_eV": -10.2, "upper_mark_eV": -1.8}, "H 1s": {"electrons_per_atom": 0.7, "centre_eV": -6.21, "lower_mark_eV": -10.4, "upper_mark_eV": -3.6}, "Br 4p": {"electrons_per_atom": 5.0, "centre_eV": -2.34, "lower_mark_eV": -5.4, "upper_mark_eV": -0.8}, "Cl 3p": {"electrons_per_atom": 5.3, "centre_eV": -2.22, "lower_mark_eV": -5.4, "upper_mark_eV": -0.6}}, "shares_within_0.3_eV_of_the_valence_band_top_percent": {"Cl 3p": 45, "Cu 3d": 27, "C 2p": 10, "N 2p": 8, "Br 4p": 7, "the rest": 4}, "shares_within_0.3_eV_of_the_conduction_band_bottom_percent": {"Cu 3d": 52, "Cl 3p": 25, "N 2p": 11, "C 2p": 3, "H 1s": 1, "Br 4p": 1, "the rest": 7}, "shares_of_the_highest_filled_state_percent": {"Cl 3p": 46, "Cu 3d": 26, "N 2p": 13, "C 2p": 5, "Br 4p": 3, "H 1s": 1, "the rest": 6}, "shares_of_the_lowest_empty_state_percent": {"Cu 3d": 53, "Cl 3p": 25, "N 2p": 11, "C 2p": 3, "H 1s": 1, "the rest": 7}}, "structure": {"cell": {"a": 7.952, "b": 12.697, "c": 14.534, "beta": 91.54}, "sites": [["Cu", "4e", 0, 0.2034, 0.25], ["C", "8f", 0.0022, 0.2555, 0.9257], ["C", "8f", 0.059, 0.3156, 0.0786], ["C", "8f", 0.0682, 0.3317, 0.9845], ["C", "8f", 0.0728, 0.1677, 0.5361], ["C", "8f", 0.0814, 0.1581, 0.4416], ["N", "8f", 0.0142, 0.2313, 0.3849], ["H", "8f", 0.0098, 0.2652, 0.852], ["H", "8f", 0.1279, 0.4015, 0.9579], ["H", "8f", 0.1422, 0.0922, 0.4089], ["Br", "8f", 0.1588, 0.0598, 0.6134], ["Cl", "8f", 0.1424, 0.4075, 0.1536], ["Cl", "8f", 0.2374, 0.359, 0.7563]], "relaxed_in": "r²SCAN+rVV10", "starting_structure": "a measured one from the Crystallography Open Database"}, "ground_state": {"method": "r²SCAN+rVV10", "program": "our DFT code", "energy_above_hull_meV_per_atom": 255, "magnetic_order": "antiferromagnetic"}, "notes_on_the_results": {"notes": ["What a shell has below the lowest energy that is counted, as in the 2s bands of N, O and F, is left out, so its count can be short. That limit may run through a band here, so the marks and centres of C 2p, N 2p and H 1s may depend on it.", "The remaining notes are on the crystal's structure and ground state.", "The spins lie 7.5 Å or more apart and hardly couple, so they would be paramagnetic at all but the lowest temperatures."]}, "run_times": {"this_property": ["Our DFT code, r²SCAN+rVV10 single point with density of states (100 atoms, 36 k-points, 160-point k-mesh for the density of states, spin-polarised): 14 min on 16 vCPUs (AMD EPYC)."]}}